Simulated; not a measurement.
{"material": "AlN with Ca on 8.33% of the cation sites and O on 8.33% of the anion sites, stress-free", "series": ["AlN with 4 X on cation sites and 4 O on anion sites, in a cell of 48 formula units, stress-free: the element X changes", "AlN with n Ca on cation sites and n O on anion sites, in a cell of 48 formula units, stress-free: the number n changes", "Wurtzites with 4 Ca on cation sites and 4 O on anion sites, in a cell of 48 formula units, stress-free: the host changes"], "method": "Plane-wave PAW DFT in our DFT code, with static nuclei, in a neutral periodic cell of 48 formula units, Al44Ca4N44O4. Structures were searched with the learned potential PET-MAD, which also proposed the steps, and relaxed on r²SCAN+rVV10's forces at the k-point (¼, ¼, ¼). Values in r²SCAN, PBEsol and LDA are each relaxed again in that functional, on its own lattice, and HSE06's are single points on the r²SCAN+rVV10 structures. Energies, gaps and charges are taken on four k-points that include Γ, after a search for lower electronic states, which also tries spin in the main method, and in the others if the gap is narrow. A gap is between the last filled and the first empty level there, a defect's included. The smooth cutoff is centred at 570 eV, or 510 eV in HSE06. The cell's size and c/a are free, and it keeps its hexagonal or cubic shape. The cations are in one fixed quasi-random arrangement. Coordinations are Hoppe's effective ones, with their weighted bond lengths. PET-MAD tried each compensating vacancy or guest anion on each site in turn, separately in each stress-free phase. The layered structure is the wurtzite's own cell, relaxed with each column's mean buckling held at zero, so it needn't be a minimum. Rock salt and zinc blende have a quasi-random arrangement of their own. Two cells' levels are lined up by the mean electrostatic potential at their N atoms. There is no vibrational, surface or interface energy.", "known_errors": ["The checks against measurements give mean differences, for r²SCAN+rVV10 unless another method is named. Our marks were set beforehand. A value's is in brackets, and changes between compositions or stresses have to be within 50% of their size, with 80% going the right way.", "The lattice constant a, against AlScN and GaScN films: 0.8% off on 13 values (mark 1%); the changes are 31% off; 9 of 9 go the right way. This met our marks.", "The ratio c/a, against AlScN, AlBN, GaScN and ZnMgO films: 0.9% off on 20 values (mark 1.5%); the changes are 33% off; 12 of 12 go the right way. This met our marks.", "The HSE06 gap, against AlScN, AlBN, AlYN and ZnMgO films: 12% off on 13 values (mark 10%); the changes are 39% off; 7 of 8 go the right way. This missed our marks.", "The dopant's share past which rock salt is lower than wurtzite, against where it first appears in films: 33% off on 4 values (mark 25%). This missed our marks. It's 49% against 35 to 40% in AlScN, 37% against 58% in ZnMgO, and 19% against 30% in AlCrN.", "Other dopants weren't checked, nor the effects of vacancies or strain.", "VASP's r²SCAN+rVV10 differs by 1% on 7 energies (of 339 meV per formula unit on average).", "In undoped crystals, on 33 energies (of 350 meV per formula unit on average), the differences from the RPA are 3% for r²SCAN+rVV10, 5% for r²SCAN, 9% for PBEsol, 6% for LDA and 4% for HSE06.", "A doped cell's stress-free phases are searched twice, the second time harder. So a lower form may remain.", "Another quasi-random arrangement of the dopants changed 36 energies between phases by 5% on average, and 27 meV per formula unit at most."], "energy_over_the_wurtzite_phase_meV_per_formula_unit": {"layered hexagonal (held flat)": {"r²SCAN+rVV10": 206.6, "r²SCAN": 216.1, "PBEsol": 170.1, "LDA": 165.8, "HSE06": 205.7, "methods_agree_on_the_sign": "yes"}, "rock salt": {"r²SCAN+rVV10": 310.6, "r²SCAN": 351.7, "PBEsol": 220.0, "LDA": 204.2, "HSE06": 310.9, "methods_agree_on_the_sign": "yes"}, "zinc blende": {"r²SCAN+rVV10": 47.1, "r²SCAN": 47.1, "PBEsol": 43.9, "LDA": 45.1, "HSE06": 50.5, "methods_agree_on_the_sign": "yes"}}, "lowest_of_these": {"r²SCAN+rVV10": "wurtzite", "r²SCAN": "wurtzite", "PBEsol": "wurtzite", "LDA": "wurtzite", "HSE06": "wurtzite"}, "changes": {"from": "AlN, stress-free", "the layered hexagonal (held flat) phase's energy over the wurtzite phase's, in meV per formula unit": {"r²SCAN+rVV10": -10.8, "r²SCAN": -11.3, "PBEsol": -14.6, "LDA": -15.4, "HSE06": -10.2, "methods_agree_on_the_sign": "yes"}, "the rock salt phase's energy over the wurtzite phase's, in meV per formula unit": {"r²SCAN+rVV10": 9.7, "r²SCAN": 9.5, "PBEsol": 11.3, "LDA": 10.2, "HSE06": 20.5, "methods_agree_on_the_sign": "yes"}, "the zinc blende phase's energy over the wurtzite phase's, in meV per formula unit": {"r²SCAN+rVV10": -0.8, "r²SCAN": -1.2, "PBEsol": -0.6, "LDA": 0.0, "HSE06": -1.8, "methods_agree_on_the_sign": "too close to tell"}, "the wurtzite phase's gap, in eV": {"r²SCAN+rVV10": -1.06, "r²SCAN": -1.05, "PBEsol": -0.94, "LDA": -1.0, "HSE06": -1.0, "methods_agree_on_the_sign": "yes"}, "the wurtzite phase's last filled and first empty levels, in eV": {"HSE06": [0.46, -0.55]}}, "phases": {"wurtzite": {"search": "PET-MAD relaxed 279 starts, of which 235 kept this phase, and r²SCAN+rVV10 refined 16.", "r²SCAN+rVV10": {"a_A": 3.157, "c_A": 5.0, "c_over_a": 1.584, "mean_u": 0.3853, "least_and_most_buckling_of_a_column_A": [0.36, 0.63], "volume_per_cation_site_A3": 21.58, "by_element": {"Al": {"coordination": 4.0, "bond_A": 1.89, "bader_charge_e": 2.5}, "Ca": {"coordination": 4.1, "bond_A": 2.226, "bader_charge_e": 1.45}, "N": {"coordination": 3.8, "bond_A": 1.896, "bader_charge_e": -2.47}, "O": {"coordination": 3.2, "bond_A": 1.883, "bader_charge_e": -1.73}}}, "r²SCAN": {"a_A": 3.161, "c_A": 5.008}, "PBEsol": {"a_A": 3.166, "c_A": 5.007}, "LDA": {"a_A": 3.141, "c_A": 4.964}, "gap_eV": {"r²SCAN+rVV10": 3.83, "r²SCAN": 3.85, "PBEsol": 3.17, "LDA": 3.42, "HSE06": 4.63}, "lowest_sites_found": [{"what": "O", "bonded_sites": ["Al", "Al", "Al", "Ca"], "nearest_dopant_A": 1.9}, {"what": "O", "bonded_sites": ["Al", "Al", "Al", "Ca"], "nearest_dopant_A": 1.9}, {"what": "O", "bonded_sites": ["Al", "Al", "Ca", "Ca"], "nearest_dopant_A": 1.9}, {"what": "O", "bonded_sites": ["Al", "Al", "Al", "Ca"], "nearest_dopant_A": 1.9}]}, "layered hexagonal (held flat)": {"r²SCAN+rVV10": {"a_A": 3.33, "c_A": 4.239, "c_over_a": 1.273, "mean_u": 0.5, "least_and_most_buckling_of_a_column_A": [0.0, 0.0], "volume_per_cation_site_A3": 20.35, "by_element": {"Al": {"coordination": 4.5, "bond_A": 1.942, "bader_charge_e": 2.52}, "Ca": {"coordination": 4.9, "bond_A": 2.22, "bader_charge_e": 1.42}, "N": {"coordination": 4.4, "bond_A": 1.953, "bader_charge_e": -2.49}, "O": {"coordination": 3.0, "bond_A": 1.899, "bader_charge_e": -1.73}}}, "r²SCAN": {"a_A": 3.333, "c_A": 4.248}, "PBEsol": {"a_A": 3.342, "c_A": 4.238}, "LDA": {"a_A": 3.316, "c_A": 4.194}, "gap_eV": {"r²SCAN+rVV10": 3.5, "r²SCAN": 3.53, "PBEsol": 2.88, "LDA": 3.12, "HSE06": 4.24}, "last_filled_and_first_empty_levels'_shifts_from_the_wurtzite_phase_eV": {"HSE06": [0.64, 0.25]}}, "rock salt": {"search": "PET-MAD relaxed 251 starts, of which 251 kept this phase, and r²SCAN+rVV10 refined 18.", "r²SCAN+rVV10": {"a_A": 4.11, "volume_per_cation_site_A3": 17.36, "by_element": {"Al": {"coordination": 5.8, "bond_A": 2.027, "bader_charge_e": 2.54}, "Ca": {"coordination": 6.0, "bond_A": 2.232, "bader_charge_e": 1.4}, "N": {"coordination": 5.8, "bond_A": 2.036, "bader_charge_e": -2.51}, "O": {"coordination": 4.7, "bond_A": 2.034, "bader_charge_e": -1.72}}}, "r²SCAN": {"a_A": 4.116}, "PBEsol": {"a_A": 4.118}, "LDA": {"a_A": 4.083}, "gap_eV": {"r²SCAN+rVV10": 4.37, "r²SCAN": 4.4, "PBEsol": 3.77, "LDA": 3.7, "HSE06": 5.24}, "last_filled_and_first_empty_levels'_shifts_from_the_wurtzite_phase_eV": {"HSE06": [0.35, 0.96]}, "lowest_sites_found": [{"what": "O", "bonded_sites": ["Al", "Al", "Al", "Al", "Ca", "Ca"], "nearest_dopant_A": 2.1}, {"what": "O", "bonded_sites": ["Al", "Al", "Al", "Al", "Ca", "Ca"], "nearest_dopant_A": 2.1}, {"what": "O", "bonded_sites": ["Al", "Al", "Al", "Al", "Ca", "Ca"], "nearest_dopant_A": 2.1}, {"what": "O", "bonded_sites": ["Al", "Al", "Al", "Al", "Al", "Ca"], "nearest_dopant_A": 2.1}]}, "zinc blende": {"search": "PET-MAD relaxed 251 starts, of which 251 kept this phase, and r²SCAN+rVV10 refined 14.", "r²SCAN+rVV10": {"a_A": 4.424, "volume_per_cation_site_A3": 21.65, "by_element": {"Al": {"coordination": 4.0, "bond_A": 1.892, "bader_charge_e": 2.49}, "Ca": {"coordination": 4.0, "bond_A": 2.22, "bader_charge_e": 1.45}, "N": {"coordination": 3.8, "bond_A": 1.897, "bader_charge_e": -2.47}, "O": {"coordination": 3.0, "bond_A": 1.883, "bader_charge_e": -1.71}}}, "r²SCAN": {"a_A": 4.43}, "PBEsol": {"a_A": 4.434}, "LDA": {"a_A": 4.398}, "gap_eV": {"r²SCAN+rVV10": 3.31, "r²SCAN": 3.35, "PBEsol": 2.69, "LDA": 2.72, "HSE06": 4.03}, "last_filled_and_first_empty_levels'_shifts_from_the_wurtzite_phase_eV": {"HSE06": [-0.14, -0.74]}, "lowest_sites_found": [{"what": "O", "bonded_sites": ["Al", "Al", "Al", "Ca"], "nearest_dopant_A": 1.9}, {"what": "O", "bonded_sites": ["Al", "Al", "Ca", "Ca"], "nearest_dopant_A": 1.9}, {"what": "O", "bonded_sites": ["Al", "Al", "Ca", "Ca"], "nearest_dopant_A": 1.9}, {"what": "O", "bonded_sites": ["Al", "Al", "Al", "Ca"], "nearest_dopant_A": 1.9}]}}, "r²SCAN+rVV10_structure_of_the_wurtzite_phase": {"cell_A": [[9.471, 0.0, 0.0], [0.0, 10.937, 0.0], [0.0, 0.0, 10.0]], "fractional_positions": {"Al": "0.9986 0.0028 0.0014; 0.1672 0.2509 0.9988; 0.0035 0.1677 0.2511; 0.1594 0.4159 0.2507; 0.9900 0.0017 0.5016; 0.1646 0.2538 0.4997; 0.0020 0.1687 0.7489; 0.1574 0.4196 0.7557; 0.9989 0.5011 0.9999; 0.1639 0.7489 0.0025; 0.0010 0.6682 0.2505; 0.1588 0.9150 0.2397; 0.9941 0.4981 0.5011; 0.1568 0.7527 0.5017; 0.9983 0.6664 0.7506; 0.1633 0.9182 0.7593; 0.3331 0.0008 0.0016; 0.5009 0.2477 0.0040; 0.3305 0.1725 0.2499; 0.5037 0.4044 0.2498; 0.5056 0.2452 0.4959; 0.3343 0.1600 0.7521; 0.3332 0.5024 0.0124; 0.4972 0.7521 0.9982; 0.3307 0.6814 0.2511; 0.5041 0.9180 0.2398; 0.5079 0.7519 0.5071; 0.3243 0.6773 0.7551; 0.4991 0.9183 0.7578; 0.6696 0.0010 0.9998; 0.8352 0.2479 0.9991; 0.6702 0.1631 0.2499; 0.8407 0.4071 0.2514; 0.6788 0.9989 0.5014; 0.8338 0.2493 0.4992; 0.6674 0.1611 0.7479; 0.8361 0.4156 0.7512; 0.6683 0.4932 0.9931; 0.8393 0.7535 0.9995; 0.8383 0.9184 0.2493; 0.6765 0.4991 0.5077; 0.8330 0.7490 0.5061; 0.6718 0.6681 0.7515; 0.8359 0.9173 0.7515", "Ca": "0.3333 0.9931 0.4878; 0.4886 0.4144 0.7441; 0.3330 0.5086 0.4800; 0.6677 0.6596 0.2417", "N": "0.0006 0.0056 0.1909; 0.1651 0.2523 0.1871; 0.0006 0.1630 0.4427; 0.1387 0.4083 0.4336; 0.0018 0.0018 0.6907; 0.1703 0.2543 0.6942; 0.0016 0.1672 0.9392; 0.1678 0.4190 0.9459; 0.9947 0.5021 0.1892; 0.1632 0.7499 0.1908; 0.9979 0.6648 0.4434; 0.9985 0.5004 0.6926; 0.1601 0.7564 0.6914; 0.0013 0.6656 0.9394; 0.1640 0.9163 0.9505; 0.3303 0.0014 0.2041; 0.5027 0.2414 0.1923; 0.3314 0.1900 0.4333; 0.5310 0.4064 0.4366; 0.3293 0.9938 0.7132; 0.5004 0.2212 0.6812; 0.3336 0.1672 0.9454; 0.4967 0.4164 0.9694; 0.3353 0.5047 0.2093; 0.4805 0.7631 0.1806; 0.3329 0.7136 0.4369; 0.4976 0.7508 0.6985; 0.3306 0.6671 0.9432; 0.5024 0.9195 0.9463; 0.6706 0.9993 0.1899; 0.8367 0.2455 0.1908; 0.6725 0.1592 0.4391; 0.8337 0.4148 0.4390; 0.6684 0.9934 0.6903; 0.8340 0.2487 0.6904; 0.6682 0.1665 0.9404; 0.8363 0.4136 0.9420; 0.8572 0.7630 0.1836; 0.6676 0.6659 0.4654; 0.8353 0.9135 0.4417; 0.6870 0.5081 0.6944; 0.8370 0.7539 0.6969; 0.6684 0.6650 0.9507; 0.8348 0.9197 0.9400", "O": "0.1301 0.9077 0.4285; 0.5361 0.9072 0.4297; 0.2979 0.5212 0.7025; 0.6740 0.4665 0.1805"}}, "run_times": ["one phase's search with PET-MAD, and its r²SCAN+rVV10 relaxations in our DFT code, 6 runs (96 atoms): 512 to 1,933 s each on 8 vCPUs (AMD EPYC, Intel Xeon).", "one route's r²SCAN+rVV10 relaxations and elastic bands in our DFT code, with starts and steps from PET-MAD (96 atoms): 191 s on 8 vCPUs (AMD EPYC).", "r²SCAN+rVV10 single points in our DFT code, with a search for lower electronic states and Bader charges (96 atoms): 242 s on 8 vCPUs (Intel Xeon).", "the phases, bands and saddle relaxed again in r²SCAN, in our DFT code, with steps from PET-MAD (96 atoms): 75 s on 8 vCPUs (AMD EPYC).", "r²SCAN single points in our DFT code, with a search for lower electronic states (96 atoms): 111 s on 8 vCPUs (Intel Xeon).", "the phases, bands and saddle relaxed again in PBEsol, in our DFT code, with steps from PET-MAD (96 atoms): 116 s on 8 vCPUs (Intel Xeon).", "PBEsol single points in our DFT code, with a search for lower electronic states (96 atoms): 56 s on 8 vCPUs (Intel Xeon).", "the phases, bands and saddle relaxed again in LDA, in our DFT code, with steps from PET-MAD (96 atoms): 243 s on 8 vCPUs (Intel Xeon).", "LDA single points in our DFT code, with a search for lower electronic states (96 atoms): 43 s on 8 vCPUs (Intel Xeon).", "HSE06 single points in our DFT code, with a search for lower electronic states (96 atoms): 822 s on 16 vCPUs (AMD EPYC 9755)."]}